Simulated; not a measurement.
{"material": "amorphous Ge₁₈Se₂₉Te₂₇S₂₆", "nominal_atomic_percent": {"Ge": 18.0, "S": 26.0, "Se": 29.0, "Te": 27.0}, "how_its_cells_were_made": "A learned potential (a NEP) cooled 6 melts of about 100 atoms (starting temperature 1200 K) at 0.7 K/ps, under 0.3 GPa, and another, PET-MAD, annealed them. VASP, in r²SCAN+rVV10 without spin, then relaxed each glass's atoms and volume at 0 K. The melts were cooled under a load, which was chosen to bring six trial glasses near their measured densities. So fast a quench leaves more disorder than a real glass has, and the composition may really crystallise or unmix.", "cell": "Number 2 of 6. One cell's values scatter about the glass's.", "atoms_in_the_cell": {"Ge": 18, "S": 26, "Se": 29, "Te": 27}, "structure": {"method": "A learned potential's quench, last relaxed in r²SCAN+rVV10 by our DFT code.", "cubic_cell_side_angstrom": 14.663, "positions_angstrom": {"Ge": [[3.94, 6.84, 10.15], [10.44, 9.97, 3.92], [2.11, 6.06, 7.18], [0.4, 11.05, 2.65], [3.02, 3.5, 4.45], [9.6, 6.41, 11.13], [2.18, 2.76, 0.74], [6.97, 7.67, 11.34], [4.35, 7.46, 13.59], [3.94, 5.78, 1.97], [11.31, 0.76, 3.86], [3.05, 8.98, 2.88], [9.48, 4.49, 8.19], [11.41, 6.88, 13.99], [1.76, 9.85, 14.46], [2.07, 8.89, 8.04], [9.62, 3.24, 5.16], [14.12, 13.81, 3.27]], "S": [[4.27, 5.76, 12.12], [2.12, 6.97, 2.5], [11.01, 10.72, 5.93], [11.11, 5.36, 12.36], [14.5, 9.72, 0.95], [2.14, 7.82, 13.59], [12.5, 0.15, 2.09], [0.38, 7.4, 7.78], [3.44, 10.35, 1.13], [10.88, 2.91, 3.35], [8.17, 4.95, 5.09], [3.49, 7.78, 6.68], [8.9, 6.21, 1.69], [14.59, 0.43, 5.03], [10.13, 6.47, 8.96], [1.5, 9.89, 4.19], [11.07, 3.97, 6.74], [5.34, 7.22, 0.96], [5.07, 9.22, 3.82], [9.03, 8.57, 11.46], [7.53, 4.53, 7.0], [4.73, 4.82, 3.85], [7.61, 5.54, 11.65], [1.64, 2.56, 2.91], [13.34, 11.79, 3.84], [5.83, 8.93, 12.81]], "Se": [[5.96, 7.72, 9.21], [9.32, 14.17, 4.27], [12.05, 8.5, 2.98], [4.39, 13.69, 9.03], [9.12, 2.83, 9.89], [3.14, 4.92, 8.97], [4.08, 4.1, 0.34], [12.55, 0.36, 5.87], [8.84, 3.1, 14.38], [2.93, 0.66, 14.57], [3.67, 12.77, 4.29], [1.25, 13.16, 1.91], [7.55, 4.84, 0.67], [4.83, 11.82, 10.38], [1.71, 11.16, 7.47], [7.38, 0.0, 11.44], [1.53, 11.59, 12.9], [14.61, 2.43, 9.44], [7.33, 11.66, 7.02], [10.89, 0.62, 13.14], [2.56, 8.76, 10.36], [0.67, 3.87, 13.9], [12.53, 5.74, 1.11], [12.64, 8.75, 13.14], [9.39, 7.8, 0.22], [6.35, 0.19, 0.64], [1.21, 4.59, 5.6], [8.31, 8.92, 4.24], [8.61, 1.28, 5.95]], "Te": [[7.17, 12.68, 14.25], [5.33, 0.04, 4.44], [0.11, 5.89, 11.26], [3.58, 1.63, 12.33], [13.0, 3.46, 0.12], [11.03, 10.38, 9.8], [1.83, 14.65, 10.84], [12.02, 7.1, 5.11], [12.69, 1.91, 11.32], [8.81, 12.4, 10.64], [14.29, 14.56, 12.47], [12.88, 9.25, 6.55], [13.17, 8.17, 10.73], [8.46, 1.31, 1.48], [9.18, 13.21, 7.97], [13.43, 4.64, 9.2], [6.31, 0.84, 9.38], [10.87, 1.11, 9.23], [12.59, 12.31, 8.52], [7.43, 11.17, 1.87], [10.07, 11.98, 2.27], [4.03, 1.75, 6.13], [4.61, 10.78, 5.62], [0.42, 11.84, 9.58], [7.96, 9.2, 6.74], [11.04, 12.95, 12.22], [4.06, 12.2, 12.77]]}}, "density": {"method": "The volume that VASP's r²SCAN+rVV10 gave after the learned potential's quench.", "known_error": "It was about 4% under the measured density in 32 chalcogenide glasses and films.", "g_per_cm3": 4.15}, "thermal_conductivity": {"method": "Calculated by the harmonic theory of Allen and Feldman, in r²SCAN+rVV10 without spin, by our plane-wave PAW DFT code. That relaxed the cell's atoms again at its volume, to 0.003 eV/Å, and found its force constants by perturbation theory, at 300 eV and Γ. They were interpolated to 4×4×4 wavevectors, with the long-ranged forces of the Born charges. A mode's diffusivity sums its couplings to the others by the heat flux, and we gave that sum's delta function a Gaussian's standard deviation of 0.42 meV, which is four spacings of the lower half of the modes. The modes have Bose–Einstein statistics, and the structure is frozen at every temperature. Anharmonicity, the long free paths of sound waves, any electrons' heat and a film's interfaces are left out.", "known_error": "It usually reads low, and it failed its check on changes. For about 35 chalcogenide glasses and films at room temperature, it gave a median of about 0.75 of the measured value, and 0.6 to 1.15 for eight in ten. Most bulk selenides read about 0.7, as did Ge₂Sb₂Te₅, the best-measured film, while one laboratory's films and two Te-rich glasses mostly read high. It followed the changes among bulk Ge–Ga–Se glasses, but among like tellurides it did worse than assuming none. Other temperatures are unchecked, and many such glasses soften or crystallise below 600 K.", "at_300_k_w_per_m_k": 0.129, "along_x_y_and_z_at_300_k_w_per_m_k": [0.121, 0.137, 0.131], "by_temperature_w_per_m_k": {"100 K": 0.117, "150 K": 0.124, "200 K": 0.127, "250 K": 0.128, "300 K": 0.129, "400 K": 0.13, "500 K": 0.131, "600 K": 0.131}}, "dielectric_response": {"method": "Perturbation theory in r²SCAN+rVV10 by our DFT code, on one shifted k-point, with the ions' part from the harmonic modes at Γ. One soft mode can dominate that part in a cell.", "known_error": "These weren't checked against measurements, and defect levels in a quenched cell's gap can inflate them. In 99 chalcogenide cells the electronic constant was a median 6% above that of a method in VASP, and the static one 9%.", "electronic_dielectric_constant": 7.85, "static_dielectric_constant": 11.7, "mean_born_charges_e": {"Ge": 2.61, "S": -1.38, "Se": -0.73, "Te": 0.38}}, "run_times": ["r²SCAN+rVV10 relaxation, perturbation theory with a field and Allen–Feldman sums in our DFT code (100 atoms): 1,109 s on 16 vCPUs (AMD EPYC)."]}